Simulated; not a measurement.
{"formula": "YTiSb", "space_group": "P4/nmm", "property": "electric field gradients and quadrupole couplings", "method": {"name": "r²SCAN", "program": "dft", "known_error": "In our tests on 74 crystals, none a known magnet or with a U, 83 quadrupole couplings lay typically 10% from the measured ones, but small ones can be far off, and in four salts with nearly degenerate d orbitals Fe's Mössbauer splittings were mostly 1.6 to 3 times too large."}, "notes": ["The gradients are for atoms at rest. Vzz is the tensor's principal value of largest size. A coupling is the size of eQVzz/h, for the isotope's tabulated quadrupole moment Q (Stone, IAEA, INDC(NDS)-0833, 2021).", "Spin–orbit coupling is left out, which can move the gradients at and beside Sb. In our tests it moved some heavy elements' by next to nothing, and Bi's in Bi₂Se₃ by over half.", "The remaining notes are on the crystal's structure and ground state.", "r²SCAN can give a metal moments that are too large, or that the real one lacks, and can choose the wrong order."], "caution": "Some of these results are doubtful; see the notes after them.", "structure": {"origin_choice": 2, "cell": {"a": 4.192, "c": 8}, "sites": [["Y", "2c", 0.25, 0.25, 0.3534], ["Ti", "2a", 0.75, 0.25, 0], ["Sb", "2c", 0.25, 0.25, 0.751]], "relaxed_in": "r²SCAN", "starting_structure": "a calculated one from the Alexandria database"}, "values": {"sites": {"Y": {"Vzz_1e21_V_per_m2": -3.0, "asymmetry": 0.0}, "Ti": {"Vzz_1e21_V_per_m2": 0.88, "asymmetry": 0.36, "isotope": "49Ti", "quadrupole_coupling_size_MHz": 5.23, "highest_NQR_line_MHz": 1.11}, "Sb": {"Vzz_1e21_V_per_m2": 2.89, "asymmetry": 0.42, "Vzz_axis": "along c (towards a neighbouring Y)", "isotope": "121Sb", "quadrupole_coupling_size_MHz": 38.0, "highest_NQR_line_MHz": 11.0}}}, "ground_state": {"method": "r²SCAN", "program": "dft", "energy_above_hull_meV_per_atom": 52, "magnetic_order": "antiferromagnetic"}, "notes_on_the_results": {"notes": ["By Löwdin's projections, Sb's p orbital along the axis of Vzz holds 1.31 electrons, and the two across it 1.30 each on average. These counts move charge from anions to cations, so they compare only between sites with like neighbours, and to about 0.03 electron. In our tests an imbalance of under 0.2 electron followed the gradient poorly.", "At Y and Ti, a coarser mesh of k-points may change the gradient by up to a quarter, or by 0.04 × 10²¹ V/m² where it is small.", "The gradients are those of the magnetic state, whose order, uneven filling of the orbitals or slight distortion can give a site a gradient or an asymmetry that the structure's symmetry forbids. Where it makes a site's atoms differ, the largest is given. Vzz runs from +2.50 to +2.89 at Sb and from −3.00 to −2.38 at Y. An NQR line leaves out the hyperfine field of that order, which would split it.", "The remaining notes are on the crystal's structure and ground state.", "In its magnetic order, a distortion shifts atoms by up to 0.03 Å, which is averaged out in the structure that is given."]}, "run_times": {"this_property": ["r²SCAN single point with electric field gradients, 2 runs (24 atoms, spin-polarised): 65 s (180 k-points) and 1.9 min (320 k-points) on 16 vCPUs (AMD EPYC).", "r²SCAN single point (24 atoms, 216 k-points, spin-polarised): 1.9 min on 16 vCPUs (AMD EPYC).", "Together these used 79 vCPU-minutes."]}}